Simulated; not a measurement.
{"formula": "CaSrN", "space_group": "R-3m", "property": "random alloy", "of": {"alloy": "(Ca1-xSrx)2N", "x": 0.5}, "method": {"name": "r²SCAN+rVV10 on a special quasirandom cell of 60 atoms, at 0 K and without the entropy of mixing", "program": "The DFT code, and icet 4.0 for the arrangement", "known_error": "We have no test on such alloys, and in our tests on eight alloys of two metals, the mixing energy missed the measured or fitted one by 17 meV per atom on average, and by 48 in Cu–Au."}, "notes": ["Neither end member was found to have moments, and the cell was calculated without spin.", "The distances are means over each shared site's 3 nearest atoms.", "The formation energy is relative to fcc Ca, fcc Sr (ferromagnetic in r²SCAN+rVV10, unlike the real metal; the moments lower that metal by about 8 meV per Sr atom) and N₂ molecules."], "values": {"mixing_energy_meV_per_atom": 9.5, "interaction_parameter_eV_per_shared_site": 0.057, "formation_energy_eV_per_atom": -0.818, "density_g_per_cm3": 2.96, "volume_Å3_per_atom": 26.52, "volume_above_vegards_law_percent": 0.5, "mean_nearest_neighbour_distances_Å": {"Ca–N": 2.43, "Sr–N": 2.58}}, "structure": {"cell": {"a": 3.697, "c": 20.166}, "sites": [[{"Ca": 0.5, "Sr": 0.5}, "6c", 0, 0, 0.2687], ["N", "3a", 0, 0, 0]], "relaxed_in": "r²SCAN+rVV10", "starting_structure": "one between the relaxed Ca2N and Sr2N, both begun in the structure of Ca2N, which is a measured one from the Crystallography Open Database"}, "ground_state": {"method": "r²SCAN+rVV10", "program": "dft", "energy_above_hull_meV_per_atom": 9}, "notes_on_the_results": {"notes": ["The mixing energy takes the end members on the cell's own k-points, and would be 9.6 meV per atom with them on their usual meshes. In our tests on small cells of metals, the k-points left errors of up to 4 meV per atom in the mixing energy.", "The structure is the supercell's average, in Ca2N's symmetry, and the atoms lie up to 0.17 Å from its sites. A learned potential took the relaxation's first steps, and DFT finished it.", "Another structure of this formula, one from Alexandria in space group C2/m, lies 4 meV per atom below the crystal, which counts as a tie, and has nearly the same volume."]}, "run_times": {"this_property": ["r²SCAN+rVV10 single point, 3 runs (3 atoms): from 4 s (196 k-points, spin-polarised) to 5 s (500 k-points, light settings) on 4 vCPUs (Intel Xeon), summing to 13 s.", "r²SCAN+rVV10 relaxation, 2 runs (3 atoms, 5 steps): 8 s (578 k-points, spin-polarised) and 24 s (3,200 k-points) on 4 vCPUs.", "r²SCAN+rVV10 single point with band energies (3 atoms, 722 k-points, bands at 300 k-points): 6 s on 4 vCPUs (AMD EPYC 9R45).", "The learned potential PET-MAD, first guess at the structure, which DFT may not use (3 atoms): 9 s on 4 vCPUs (AMD EPYC).", "r²SCAN+rVV10 single point, 5 runs (3 atoms): from 5 s (108 k-points, spin-polarised) to 31 s (1,280 k-points) on 4 vCPUs (Intel Xeon), summing to 60 s.", "r²SCAN+rVV10 single point (60 atoms, 4×4×4 k-mesh): 6.4 min on 16 vCPUs (Intel Xeon).", "r²SCAN+rVV10 relaxation (3 atoms, 500 k-points, 6 steps): 9 s on 4 vCPUs (Intel Xeon).", "r²SCAN+rVV10 relaxation, 2 runs: 7 s (3 atoms, 2,916 k-points, 5 steps) and 5.1 min (60 atoms, 3×3×3 k-mesh, 4 steps) on 16 vCPUs (Intel Xeon).", "r²SCAN+rVV10 single point with band energies (3 atoms, 500 k-points, bands at 300 k-points): 8 s on 4 vCPUs (Intel Xeon).", "The learned potential PET-MAD, relaxations of the shaken end members, with the choice of their supercell (60 atoms): 55 s on 4 vCPUs (AMD EPYC).", "icet and the learned potential PET-MAD, search for a special quasirandom structure, and its relaxation to start DFT from (60 atoms): 45 s on 4 vCPUs (AMD EPYC).", "Together these used 3.4 vCPU-hours.", "Its runs, timed or not, include those on its pure end members."]}}